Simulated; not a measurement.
{"formula": "Li2SrCaBr6", "space_group": "R3", "property": "effective masses", "method": {"name": "r²SCAN+rVV10 without spin–orbit coupling or phonons, as the bare bands' conductivity masses, averaged over each edge's carriers at 300 K", "program": "The DFT code and BoltzTraP2 26.3.1", "known_error": "In our tests against HSE06 with spin–orbit coupling, r²SCAN's mean masses were 8% off for the electrons of 12 semiconductors and 13% off for the holes of nine, which were mostly too light."}, "notes": ["A carrier's mass is the harmonic mean over directions.", "The distance to the next band is the least at one k-point, among the states within 0.1 eV of the edge.", "The remaining notes are on the crystal's structure and ground state.", "The gap of a halide in r²SCAN+rVV10 is typically 25 to 35% too narrow, by our tests."], "structure": {"cell": {"a": 7.143, "c": 19.249}, "sites": [["Li", "3a", 0, 0, 0], ["Li", "3a", 0, 0, 0.4961], ["Sr", "3a", 0, 0, 0.1996], ["Ca", "3a", 0, 0, 0.6939], ["Br", "9b", 0.0034, 0.3655, 0.7582], ["Br", "9b", 0.0069, 0.6171, 0.2604]], "relaxed_in": "r²SCAN+rVV10", "starting_structure": "a calculated one from the Alexandria database"}, "values": {"electron_mass_mₑ": 0.36, "electron_masses_by_direction_mₑ": {"in the ab plane": 0.36, "along c": 0.39}, "electron_density_of_states_mass_mₑ": 0.36, "effective_density_of_conduction_states_at_300_K_per_cm3": 5.4e+18, "conduction_bottom_at": "Γ", "distance_to_the_next_conduction_band_eV": 0.76, "hole_mass_mₑ": 2.8, "hole_masses_by_direction_mₑ": {"in the ab plane": 6.6, "along c": 1.3}, "hole_density_of_states_mass_mₑ": 3.3, "effective_density_of_valence_states_at_300_K_per_cm3": 1.5e+20, "valence_top_at": "Γ", "distance_to_the_next_valence_band_eV": 0.01}, "ground_state": {"method": "r²SCAN+rVV10", "program": "dft", "energy_above_hull_meV_per_atom": 34, "magnetic_order": "none"}, "run_times": {"this_property": ["r²SCAN+rVV10 single point with band energies, 2 runs (10 atoms, 50 k-points): 19 s (bands at 19 k-points) and 30 s (bands at 40 k-points) on 4 vCPUs (Intel Xeon).", "r²SCAN+rVV10 single point with band energies, 4 runs (10 atoms, 50 k-points): from 11 s (bands at 243 k-points) to 24 s (bands at 320 k-points) on 16 vCPUs, summing to 65 s.", "BoltzTraP2, band interpolation and Boltzmann transport (10 atoms, 8 bands, 361 irreducible k-points): 16 s on 4 vCPUs (AMD EPYC).", "Together these used 22 vCPU-minutes."]}}